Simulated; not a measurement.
{"material": "amorphous SiO₂/largely crystalline HfO₂ with an oxide layer of Ge, at 3.6×10¹⁴ cations/cm²", "family": "thinner and thicker dipole layers between amorphous silica and largely crystalline hafnia", "design": {"dopant": "Ge", "codopant": null, "share": 50, "cations": 4}, "added_cations_1e14_per_cm2": {"Ge": 3.63}, "method": "Learned potentials made this structure. NEP89 quenched the two films, and PET-MAD relaxed them, and then, with every mass set to 25 u, melted the middle of the stack at 5000 K, held it at 3200 K for 4.5 ps, cooled it to 1400 K in 9 ps and then to 100 K, and relaxed it. r²SCAN at 500 eV (PAW, Γ point, dipole correction) then relaxed it for up to 12 steps, towards 0.12 eV/Å. Atoms tagged 0 stayed where the potentials put them, and those tagged 2 moved as one body. The undoped stacks' and crystalline oxides' values were calculated beforehand in the DFT code, with the same PAW files. A threshold shift is the vacuum step of a blank, which is the same stack with a layer of HfO₂, less this stack's. The blank's layer has as many cations as this one. What HSE06 adds to the blank is taken from a blank with eight. No cell was tested for whether bonds still join the silica to the hafnia.", "check_against_measurements": "At this dose the method failed its check. With La, Al and Y, mean shifts from the blank were 0.165 V off, where predicting no shift gives 0.166, though the three came out in the measured order. From the stack with no layer, which wasn't the check's zero, they were 0.05 V off. The measured values were interpolated or scaled from other doses, and the other elements and quantities are unchecked at this one. No measured shift was compared for Ge.", "limits": "There is no silicon channel, gate metal or fixed charge, and the layer was put at the interface by hand. The potentials have no explicit long-range electrostatics. PET-MAD's energies favour large dipoles more than r²SCAN's do, so it probably exaggerates differences between layers. The slab's free faces can set its gap. The melt's height is fixed by an assumed volume for each oxide, which the added thickness mostly repeats.", "note": "This is one small glass. Its step scatters from glass to glass by 0.6 to 1.2 V, depending on the layer, so only the mean of many is a prediction. A state's shares are as the DFT code divides it among the atoms, and another division would give other shares.", "zero_of_the_shifts": "The blank only adds HfO₂ to HfO₂, which should shift nothing, yet its vacuum step lies 0.21 ± 0.05 V from that of the stack with no layer, for an unknown cause. So the zero of these shifts is unsure by about that much, and those from the blank were mostly more negative than the measured ones.", "threshold_shift_of_all_cells_V": {"mean": 0.013, "standard_error": 0.075, "cells": 125, "mean_from_the_stack_with_no_layer": 0.232}, "r2SCAN": {"vacuum_step_hafnia_less_silica_eV": -1.734, "slab_gap_eV": 3.116, "highest_filled_state_shares": {"Si": 0.0, "O": 0.96, "Hf": 0.02, "Ge": 0.01}, "lowest_empty_state_shares": {"Si": 0.04, "O": 0.54, "Hf": 0.02, "Ge": 0.4}, "threshold_shift_V": 0.474, "largest_force_left_eV_per_angstrom": 0.088, "dopants": {"Ge": {"effective_coordination_number": 3.74, "oxygen_bond_angstrom": 1.733, "share_of_its_oxygens_on_Si": 0.47, "share_of_its_oxygens_on_Hf": 0.53}}, "Si_O_Si_bridges": 44, "oxygens_on_one_Si": 8, "O_O_bonds": 0}, "structure_from_the_learned_potentials": {"cell_angstrom": [10.5, 10.5, 28.0], "elements": "Si O Si O O O O O O Si O O O O Si Si O Si O Si O O O O Si O Si Si O O Si O O Si Si Si O O O Si O Si O O O Si Si Si Si O O O O O O O O O O O Si Si O O Si O O Si O O O O O O O Hf Hf O O Hf O O O Hf O O Hf O Hf O O Hf O Hf O O Hf Hf O O Hf O O Hf O O O O Hf Hf Hf O O O O O Hf O Hf O O O O O O O O Hf Hf O O O Hf Hf Hf O O O O O O Hf Hf O O Ge O O O O Ge O O Ge O Ge", "tags": "000101000011010100011110011110011111011001010010000110010001110111100011112121111121212121212111112212112121222211122122222112111221221212221222111111111111", "positions_angstrom": [[9.522, 5.212, 6.527], [1.116, 10.161, 7.738], [8.882, 2.516, 6.52], [1.134, 10.219, 11.772], [2.77, 6.05, 5.695], [8.247, 3.13, 12.436], [8.828, 3.955, 5.743], [6.67, 3.954, 9.093], [2.35, 8.626, 5.813], [1.227, 9.735, 6.148], [10.371, 1.659, 12.739], [8.496, 5.646, 12.494], [7.623, 1.512, 6.253], [4.732, 8.593, 9.827], [9.323, 7.994, 6.467], [3.379, 4.512, 9.275], [2.025, 3.406, 5.432], [4.542, 7.228, 8.978], [2.175, 1.933, 7.483], [0.924, 1.279, 11.546], [6.477, 1.167, 13.083], [0.794, 1.553, 9.885], [2.132, 2.358, 11.899], [5.944, 7.46, 8.159], [6.15, 8.318, 6.779], [4.631, 0.06, 11.471], [8.235, 6.159, 14.012], [9.845, 8.226, 9.548], [2.931, 0.171, 9.464], [8.635, 5.38, 7.895], [1.447, 2.0, 6.026], [7.239, 0.009, 10.814], [6.174, 2.376, 10.953], [6.152, 10.441, 12.029], [9.187, 4.344, 11.86], [1.838, 3.95, 11.8], [1.71, 0.561, 5.305], [4.202, 3.151, 9.518], [9.024, 1.445, 15.23], [3.375, 7.465, 6.263], [9.518, 6.581, 5.685], [6.73, 2.626, 12.43], [7.717, 8.217, 6.359], [4.308, 5.802, 9.67], [3.365, 7.484, 7.888], [2.111, 4.739, 6.408], [1.303, 8.614, 11.764], [8.258, 4.146, 8.87], [6.875, 0.624, 7.42], [3.033, 4.495, 7.704], [9.944, 7.774, 7.973], [6.386, 9.052, 12.769], [0.298, 4.318, 12.172], [5.924, 9.937, 6.872], [8.842, 2.826, 8.118], [9.829, 9.858, 9.872], [4.935, 7.755, 5.808], [0.576, 4.932, 6.907], [10.242, 9.147, 5.779], [0.407, 7.723, 10.67], [8.198, 9.817, 9.756], [5.737, 2.708, 9.461], [5.98, 1.523, 8.412], [8.208, 8.159, 9.844], [3.709, 9.654, 10.476], [9.03, 4.354, 10.26], [1.213, 8.068, 13.249], [1.67, 0.915, 8.635], [10.326, 1.927, 6.148], [8.086, 10.448, 8.265], [2.13, 4.516, 10.307], [2.814, 8.527, 11.233], [0.465, 8.504, 16.112], [1.398, 5.977, 15.014], [1.412, 4.625, 22.69], [1.528, 10.08, 16.826], [8.417, 6.07, 21.16], [10.262, 0.512, 17.381], [6.592, 6.393, 17.018], [10.209, 7.586, 18.453], [4.374, 4.365, 15.447], [1.495, 1.018, 19.1], [6.66, 2.234, 20.684], [10.327, 2.142, 18.548], [1.406, 2.181, 22.628], [8.468, 8.77, 18.054], [3.161, 3.477, 22.267], [1.325, 6.308, 19.081], [6.662, 3.484, 22.271], [9.693, 3.665, 17.439], [4.915, 9.876, 22.687], [3.133, 2.151, 18.567], [10.159, 7.477, 20.669], [2.954, 7.407, 18.508], [8.372, 1.433, 18.94], [1.273, 8.795, 18.595], [8.426, 0.101, 16.552], [4.796, 10.082, 17.027], [6.665, 10.204, 20.874], [8.418, 9.882, 22.685], [6.498, 2.186, 18.542], [3.165, 4.948, 20.875], [3.052, 5.804, 17.229], [6.833, 7.642, 18.586], [10.162, 10.203, 20.863], [6.568, 0.828, 16.992], [3.16, 2.227, 20.679], [10.143, 6.148, 17.009], [4.915, 0.818, 21.165], [10.165, 8.731, 22.253], [1.413, 0.815, 21.152], [10.154, 2.231, 20.673], [3.231, 0.916, 16.965], [2.977, 4.624, 12.818], [8.428, 6.239, 19.01], [8.413, 2.189, 22.636], [4.915, 6.066, 21.164], [1.215, 0.485, 15.056], [3.167, 8.729, 22.257], [6.675, 7.482, 20.678], [3.169, 7.475, 20.674], [3.167, 10.2, 20.866], [4.909, 4.628, 22.695], [0.785, 3.273, 15.135], [5.365, 8.912, 18.473], [1.415, 7.434, 22.623], [4.898, 0.989, 19.036], [4.959, 5.106, 17.337], [8.339, 5.117, 17.065], [8.425, 7.438, 22.635], [6.664, 4.955, 20.881], [1.638, 3.344, 17.999], [8.413, 0.822, 21.158], [1.414, 6.062, 21.156], [1.053, 4.694, 16.518], [4.908, 2.184, 22.641], [4.639, 3.489, 18.458], [4.92, 7.435, 22.633], [8.414, 4.632, 22.692], [10.164, 4.949, 20.871], [4.899, 6.345, 19.011], [6.67, 8.732, 22.263], [10.161, 3.478, 22.263], [1.416, 9.876, 22.678], [7.961, 9.286, 15.232], [0.114, 1.739, 14.537], [5.266, 9.151, 15.363], [3.18, 8.798, 17.016], [8.323, 4.975, 15.101], [6.765, 6.857, 14.173], [0.522, 7.429, 14.724], [5.77, 3.783, 13.096], [6.85, 3.834, 17.496], [6.601, 8.587, 14.426], [9.354, 7.269, 14.274], [4.295, 4.226, 13.803]]}, "structure_after_r2SCAN": {"cell_angstrom": [10.5, 10.5, 28.0], "elements": "Si O Si O O O O O O Si O O O O Si Si O Si O Si O O O O Si O Si Si O O Si O O Si Si Si O O O Si O Si O O O Si Si Si Si O O O O O O O O O O O Si Si O O Si O O Si O O O O O O O Hf Hf O O Hf O O O Hf O O Hf O Hf O O Hf O Hf O O Hf Hf O O Hf O O Hf O O O O Hf Hf Hf O O O O O Hf O Hf O O O O O O O O Hf Hf O O O Hf Hf Hf O O O O O O Hf Hf O O Ge O O O O Ge O O Ge O Ge", "tags": "000101000011010100011110011110011111011001010010000110010001110111100011112121111121212121212111112212112121222211122122222112111221221212221222111111111111", "positions_angstrom": [[9.522, 5.212, 6.527], [1.116, 10.161, 7.738], [8.882, 2.516, 6.52], [1.164, 10.201, 11.731], [2.77, 6.05, 5.695], [8.184, 3.126, 12.454], [8.828, 3.955, 5.743], [6.67, 3.954, 9.093], [2.35, 8.626, 5.813], [1.227, 9.735, 6.148], [10.16, 1.516, 12.581], [8.344, 5.644, 12.334], [7.623, 1.512, 6.253], [4.683, 8.575, 9.851], [9.323, 7.994, 6.467], [3.355, 4.51, 9.275], [2.025, 3.406, 5.432], [4.542, 7.228, 8.978], [2.175, 1.933, 7.483], [0.828, 1.234, 11.484], [6.412, 1.153, 13.07], [0.746, 1.545, 9.839], [1.986, 2.344, 11.906], [5.944, 7.46, 8.159], [6.15, 8.318, 6.779], [4.589, 0.025, 11.505], [7.913, 6.111, 13.824], [9.825, 8.223, 9.543], [2.892, 0.141, 9.502], [8.635, 5.38, 7.895], [1.447, 2.0, 6.026], [7.2, 0.025, 10.774], [6.148, 2.35, 10.937], [6.13, 10.435, 11.999], [9.11, 4.325, 11.837], [1.722, 3.936, 11.741], [1.71, 0.561, 5.305], [4.19, 3.156, 9.524], [8.655, 1.059, 14.998], [3.375, 7.465, 6.263], [9.518, 6.581, 5.685], [6.674, 2.607, 12.42], [7.717, 8.217, 6.359], [4.279, 5.802, 9.671], [3.365, 7.484, 7.888], [2.111, 4.739, 6.408], [1.249, 8.588, 11.772], [8.258, 4.146, 8.87], [6.875, 0.624, 7.42], [3.033, 4.495, 7.704], [9.944, 7.774, 7.973], [6.48, 9.04, 12.688], [0.209, 4.323, 12.167], [5.924, 9.937, 6.872], [8.842, 2.826, 8.118], [9.808, 9.852, 9.887], [4.935, 7.755, 5.808], [0.576, 4.932, 6.907], [10.242, 9.147, 5.779], [0.401, 7.706, 10.635], [8.178, 9.813, 9.753], [5.726, 2.713, 9.451], [5.98, 1.523, 8.412], [8.189, 8.157, 9.83], [3.655, 9.616, 10.527], [9.047, 4.286, 10.242], [0.956, 8.064, 13.244], [1.67, 0.915, 8.635], [10.326, 1.927, 6.148], [8.086, 10.448, 8.265], [2.054, 4.475, 10.245], [2.795, 8.476, 11.329], [0.088, 8.289, 16.07], [0.945, 5.799, 14.794], [1.019, 4.395, 22.43], [1.176, 9.919, 16.731], [8.024, 5.84, 20.9], [9.878, 0.325, 17.19], [6.205, 6.202, 16.779], [9.852, 7.407, 18.201], [4.071, 3.972, 15.335], [1.144, 0.776, 18.812], [6.267, 2.005, 20.424], [9.957, 1.964, 18.306], [1.013, 1.952, 22.367], [8.154, 8.615, 17.99], [2.768, 3.248, 22.006], [0.943, 6.062, 18.808], [6.269, 3.255, 22.01], [9.283, 3.465, 17.217], [4.522, 9.646, 22.426], [2.766, 1.956, 18.32], [9.766, 7.247, 20.409], [2.564, 7.174, 18.261], [7.957, 1.194, 18.623], [0.936, 8.576, 18.455], [7.999, -0.081, 16.488], [4.427, 9.896, 16.63], [6.272, 9.974, 20.613], [8.025, 9.652, 22.424], [6.073, 1.993, 18.289], [2.772, 4.719, 20.614], [2.686, 5.583, 16.963], [6.486, 7.471, 18.333], [9.769, 9.974, 20.602], [6.117, 0.729, 16.694], [2.767, 1.998, 20.418], [9.75, 5.945, 16.782], [4.522, 0.589, 20.904], [9.772, 8.501, 21.992], [1.02, 0.586, 20.891], [9.761, 2.001, 20.412], [2.883, 0.741, 16.704], [2.89, 4.635, 12.704], [8.04, 6.02, 18.75], [8.02, 1.959, 22.376], [4.522, 5.837, 20.903], [0.853, 0.232, 14.919], [2.774, 8.5, 21.996], [6.282, 7.253, 20.418], [2.776, 7.246, 20.414], [2.774, 9.97, 20.606], [4.516, 4.398, 22.434], [0.381, 3.022, 14.999], [5.127, 8.796, 18.067], [1.022, 7.204, 22.362], [4.495, 0.789, 18.8], [4.605, 4.898, 17.143], [7.948, 4.933, 16.844], [8.032, 7.209, 22.374], [6.271, 4.725, 20.62], [1.237, 3.136, 17.796], [8.02, 0.593, 20.898], [1.021, 5.832, 20.896], [0.657, 4.508, 16.309], [4.515, 1.955, 22.38], [4.266, 3.306, 18.293], [4.527, 7.205, 22.372], [8.021, 4.403, 22.431], [9.771, 4.719, 20.61], [4.504, 6.194, 18.764], [6.277, 8.502, 22.002], [9.768, 3.249, 22.002], [1.023, 9.646, 22.417], [7.288, 8.914, 15.492], [-0.242, 1.48, 14.384], [4.685, 9.027, 14.872], [2.822, 8.615, 16.825], [7.996, 4.894, 14.874], [6.385, 6.703, 13.904], [0.144, 7.312, 14.598], [5.694, 3.775, 13.043], [6.454, 3.649, 17.262], [6.179, 8.409, 14.265], [8.956, 7.292, 14.162], [4.158, 4.09, 13.684]]}, "run_times": ["melt and quench of 2 cells with the learned potential PET-MAD, 64 runs (156 atoms): 2,518 to 5,607 s each on 4 vCPUs (AMD EPYC, Intel Xeon).", "r²SCAN relaxation, 128 runs (156 atoms): 89 to 1,239 s each on 16 vCPUs (AMD EPYC, Intel Xeon).", "HSE06 single point, 3 runs (156 atoms): 444 to 1,556 s each on 16 vCPUs (AMD EPYC, Intel Xeon)."]}